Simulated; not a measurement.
{"formula": "Sb2S3", "space_group": "Pnma", "property": "Seebeck coefficient against doping and temperature", "of": {"carriers": "holes"}, "method": {"name": "Boltzmann equation at a constant relaxation time, on r²SCAN's bands with spin–orbit coupling and without rVV10", "program": "Our DFT code and BoltzTraP2 26.3.1", "known_error": "In our only tests with gaps over 1 eV in r²SCAN, on three oxides and TiCoSb, whose gaps reach 2.2 eV, it fell short of all 14 measured coefficients, typically by a third. Our checks add no k-points between the lines that a note describes, so a value can occasionally be off by several times what they show, above all where many bands cross near an edge, as in a supercell."}, "notes": ["Each mass is that of one parabolic band with as many holes and the same conductivity or Seebeck coefficient.", "The values without an axis are for grains of all orientations side by side.", "While one sign of carrier conducts, the coefficient depends on how the relaxation time changes with energy, and not on its length. The second set of values has scattering in proportion to the density of states, which in doped crystals missed measurements by more, nearly always falling short, and sometimes had the wrong sign.", "Doping only moves the Fermi level in the static crystal's bands, which is crude at 10²¹ per cm³. Phonon drag and polarons are left out, and whether the crystal can be so doped or so heated isn't calculated.", "The remaining notes are on the crystal's structure and ground state.", "The gap in r²SCAN+rVV10 is typically 20 to 30% too narrow, by our tests."], "caution": "Some of these results are doubtful; see the notes after them.", "structure": {"cell": {"a": 11.472, "b": 3.841, "c": 11.215}, "sites": [["Sb", "4c", 0.029, 0.25, 0.1734], ["Sb", "4c", 0.3525, 0.25, 0.9652], ["S", "4c", 0.0496, 0.25, 0.6224], ["S", "4c", 0.2048, 0.25, 0.3092], ["S", "4c", 0.376, 0.25, 0.5607]], "relaxed_in": "r²SCAN+rVV10", "starting_structure": "a measured one from the Crystallography Open Database"}, "values": {"net_doping_per_cm3": [1e+18, 1e+19, 1e+20, 1e+21], "seebeck_coefficient_microvolt_per_K": {"300 K": [544, 353, 193, 73], "600 K": [684, 486, 295, 130], "900 K": [745, 552, 356, 175]}, "seebeck_coefficient_with_scattering_by_density_of_states_microvolt_per_K": {"300 K": [413, 220, 64, 36], "600 K": [556, 359, 176, 59], "900 K": [630, 441, 249, 94]}, "seebeck_coefficient_by_axis_microvolt_per_K": {"a": {"300 K": [504, 313, 164, 76], "600 K": [670, 473, 287, 136], "900 K": [750, 554, 359, 186]}, "b": {"300 K": [554, 362, 201, 80], "600 K": [693, 495, 304, 134], "900 K": [747, 556, 360, 176]}, "c": {"300 K": [555, 362, 196, 61], "600 K": [677, 479, 286, 118], "900 K": [739, 543, 347, 169]}}, "conductivity_over_relaxation_time_1e18_per_ohm_m_s": {"300 K": [0.027, 0.26, 2.2, 17], "600 K": [0.019, 0.18, 1.8, 15], "900 K": [0.015, 0.15, 1.5, 13]}, "conductivity_over_relaxation_time_by_axis_1e18_per_ohm_m_s": {"a": {"300 K": [0.016, 0.15, 1.1, 7.1], "600 K": [0.0086, 0.085, 0.79, 6.3], "900 K": [0.0067, 0.067, 0.65, 5.7]}, "b": {"300 K": [0.038, 0.37, 3.3, 27], "600 K": [0.028, 0.28, 2.7, 24], "900 K": [0.024, 0.24, 2.3, 21]}, "c": {"300 K": [0.027, 0.26, 2.3, 16], "600 K": [0.019, 0.19, 1.8, 14], "900 K": [0.014, 0.14, 1.4, 12]}}, "undoped_seebeck_coefficient_microvolt_per_K": {"600 K": -588, "900 K": -426}, "undoped_seebeck_coefficient_with_scattering_by_density_of_states_microvolt_per_K": {"600 K": -713, "900 K": -625}, "undoped_seebeck_coefficient_by_axis_microvolt_per_K": {"a": {"600 K": 262, "900 K": 189}, "b": {"600 K": -834, "900 K": -583}, "c": {"600 K": 62, "900 K": 3}}, "undoped_conductivity_over_relaxation_time_1e18_per_ohm_m_s": {"600 K": 9.1e-06, "900 K": 0.0017}, "undoped_conductivity_over_relaxation_time_by_axis_1e18_per_ohm_m_s": {"a": {"600 K": 2e-06, "900 K": 0.00035}, "b": {"600 K": 2e-05, "900 K": 0.0039}, "c": {"600 K": 5e-06, "900 K": 0.0009}}, "undoped_carriers_of_each_sign_per_cm3": {"600 K": 140000000000000.0, "900 K": 3e+16}, "fermi_level_below_the_valence_band_top_eV": {"300 K": [-0.09, -0.03, 0.04, 0.16], "600 K": [-0.26, -0.14, -0.02, 0.14], "900 K": [-0.47, -0.29, -0.1, 0.1]}, "conductivity_mass_in_electron_masses": {"300 K": [1.1, 1.1, 1.3, 1.7], "600 K": [1.5, 1.5, 1.6, 1.9], "900 K": [1.9, 1.9, 1.9, 2.2]}, "seebeck_mass_in_electron_masses": {"300 K": [1.5, 1.5, 1.9, 2.5], "600 K": [2.2, 2.2, 2.3, 2.5], "900 K": [2.4, 2.4, 2.5, 2.6]}, "highest_power_factor_over_relaxation_time_1e10_W_per_m_K2_s": {"300 K": 10, "600 K": 25, "900 K": 39}, "doping_at_that_power_factor_per_cm3": {"300 K": 5e+20, "600 K": 7e+20, "900 K": 1e+21}, "seebeck_coefficient_at_that_power_factor_microvolt_per_K": {"300 K": 108, "600 K": 152, "900 K": 175}, "gap_of_these_bands_eV": 1.43}, "ground_state": {"method": "r²SCAN+rVV10", "program": "our DFT code", "energy_above_hull_meV_per_atom": 0, "magnetic_order": "none"}, "notes_on_the_results": {"notes": ["The bands have a gap of 1.43 eV, against a gap of 1.50 eV without spin–orbit coupling.", "Within 0.3 eV of their top, the valence bands have maxima at Γ (one valley), at a point near k = (0.5, 0, 0.14) (2 valleys, 0.06 eV lower), at the zone-boundary point k = (0, 0, 0.5) (one valley, 0.13 eV lower) and at a point near k = (0, 0.43, 0) (2 valleys, 0.23 eV lower). Here k is in the reciprocal axes of the conventional cell. Valleys with a barrier of under 15 meV between them count as one. Where two bands cross, the interpolation can make the crossing look like a valley.", "The sums count the calculated bands' states within 1.2 eV of the band edges, with BoltzTraP2's limit on the Fermi function's argument (fd._FD_XMAX) set to 60. For the second set, our script finds the mean squared velocity at each energy in bins of 0.005 meV, on up to eight randomly shifted k-meshes.", "BoltzTraP2 interpolated the bands from 251 k-points that symmetry leaves distinct, and misses further points near the edges by about 2 meV. The crystal's lattice planes lie up to 11.5 Å apart, so each k-point near a band edge was put on a line of 12 across the zone, at right angles to those planes. As a check, the sums were repeated with lines of half as many, and with a Fourier series that is smoother from one line to the next, each time with other random shifts. That changes the given tables of Seebeck coefficients and conductivities by 5% or less, with a coefficient's size taken as at least 86 μV/K and at most 500.", "The undoped values hang on the gap, and the coefficient above all on the assumption that electrons and holes have the same relaxation time. At 600 and 900 K they hold only for a perfect crystal, since a real one's defects can outnumber so few carriers. At 300 K so few carriers cross the gap that they aren't given.", "The highest power factor is sought among the dopings of 10¹⁷ to 10²¹ per cm³ that give the coefficient the carriers' own sign, and leave the Fermi level within 0.5 eV of the gap. At 900 K it is still rising at one of those limits.", "The remaining notes are on the crystal's structure and ground state.", "Only estimates put some other structures of this formula higher, so one may still be lower. They rest partly on a stored DFT result in ABINIT's r²SCAN, shifted by a fit to the scale of our DFT code's r²SCAN+rVV10, and partly on a structure that a learned potential relaxed, and DFT didn't."]}, "run_times": {"this_property": ["Our DFT code, r²SCAN single point, 2 runs (20 atoms): 10 s (20 k-points) and 14 s (90 k-points) on 4 vCPUs.", "Our DFT code, r²SCAN single point with band energies, 5 runs (20 atoms, 20 k-points): from 15 s (bands at 8 k-points) to 35 s (bands at 16 k-points) on 4 vCPUs, summing to 1.9 min.", "Our DFT code, r²SCAN+SOC single point with band energies, 4 runs (20 atoms, 20 k-points): from 27 s (bands at 24 k-points) to 2.4 min (bands at 121 k-points) on 16 vCPUs, summing to 4.4 min.", "BoltzTraP2, band interpolation and Boltzmann transport, 3 runs (20 atoms, 18 bands): from 14 s to 14 s (both of those: 251 irreducible k-points) on 4 vCPUs (AMD EPYC), summing to 42 s.", "BoltzTraP2, band interpolation and search for valleys (20 atoms, 18 bands, 136 irreducible k-points): 2 s on 4 vCPUs (AMD EPYC).", "Together these used 82 vCPU-minutes."]}}